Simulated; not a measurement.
{"formula": "Y2MnGe2", "space_group": "C2/m", "property": "magnetic ground state among collinear orders", "method": {"name": "r²SCAN", "program": "dft", "known_error": "On metals of V to Ni other than oxides and halides in our tests, it told rightly whether a magnet has a net moment or is an antiferromagnet in 82 of 96, made strong magnets' net moments 14% too large on average, and gave moments to 13 of 22 that have no magnetic order. Its competing phases and elements may have used any of our builds. Put on one zero, their energies agreed within 0.13 meV per atom in nine of ten, but about one magnetic run in fifty ended in another state."}, "notes": ["The moments are spins alone, and a site's is that within a sphere whose radius is about 0.4 of its atom's shortest bond.", "A label such as Y1 counts that element's sites, in the structure's order.", "Plain r²SCAN's moments in the antiferromagnetic metals that we tested were about right where the measured ones are large, but 1 to 2 μB too high where those are about 2 μB or less. Plain r²SCAN also gives moments, small or large, to many metals that have no magnetic order."], "caution": "Some of these results are doubtful; see the notes after them.", "structure": {"cell": {"a": 10.973, "b": 4.257, "c": 10.195, "beta": 117.63}, "sites": [["Y", "4i", 0.0054, 0, 0.1762], ["Y", "4i", 0.1852, 0, 0.6058], ["Mn", "4i", 0.2777, 0, 0.1342], ["Ge", "4i", 0.3577, 0, 0.9309], ["Ge", "4i", 0.4824, 0, 0.6171]], "relaxed_in": "r²SCAN", "starting_structure": "a calculated one from the Open Quantum Materials Database"}, "values": {"magnetic_order": "antiferromagnetic", "kind_of_order_is_decided_in_this_method": true, "net_moment_μB_per_formula_unit": 0.0, "site_moments_μB": {"Y1": [0.06, -0.06], "Y2": [0.13, -0.13], "Mn": [3.64, -3.64]}, "list_of_orders": [{"order": "the ground state's order (spins opposed in all of the Mn–Mn pairs at 3.32 Å, all at 5.39 Å and all at 6.75 Å)", "energy_meV_per_magnetic_atom": -118}, {"order": "spins opposed in all of the Mn–Mn pairs at 3.32 Å, all at 5.39 Å and none at 6.75 Å", "energy_meV_per_magnetic_atom": -72}, {"order": "spins opposed in all of the Mn–Mn pairs at 3.32 Å, none at 5.39 Å and all at 6.75 Å", "energy_meV_per_magnetic_atom": -58}, {"order": "spins opposed in all of the Mn–Mn pairs at 3.32 Å, none at 5.39 Å and none at 6.75 Å", "energy_meV_per_magnetic_atom": -22}, {"order": "parallel spins", "energy_meV_per_magnetic_atom": 0}]}, "ground_state": {"method": "r²SCAN", "program": "dft", "energy_above_hull_meV_per_atom": 0}, "notes_on_the_results": {"notes": ["By their coarse meshes of k-points, the list's energies can be several meV off.", "Spins are opposed in all of the Mn–Mn pairs at 3.29 Å and in none at 4.26 Å. The spins form alternating (001) layers, 2.4 to 6.6 Å apart.", "This is the lowest state found from 12 collinear starts. The list's distances and energies, per Mn, are from rougher runs with fewer k-points, on the structure relaxed from parallel spins. With the two compared states relaxed and with the full k-points, this state lies 148 meV per Mn below parallel spins. The list leaves out further states, from −14.3 up."]}}